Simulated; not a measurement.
{"material": "amorphous Ti₀.₅Zr₀.₅O₁.₇₁N₀.₁₉ on 4H-SiC", "family": "amorphous insulators on GaN and silicon carbide", "design": {"channel": "4H-SiC", "host": "Zr", "guest": "Ti", "share": 0.5, "nitrogen": 0.1}, "what": "one periodic stack of amorphous Ti₀.₅Zr₀.₅O₁.₇₁N₀.₁₉ and 4H-SiC(0001), with two interfaces", "formula": "Ti17Zr17C120H24N8O68Si120", "method": "Quenched from the melt with the learned potential PET-MAD, and partly relaxed in r²SCAN with the channel's inner planes held. The barriers use this stack's line-up, HSE06 edges for the channel, and dielectric-dependent PBE0 edges for the vibrating glass. The channel is two mirrored halves, whose backs are capped with hydrogen and face each other across a gap.", "check_against_measurements": {"summary": "Barriers for holes were compared with 18 photoemission values from three groups, mostly of simple oxides on GaN. A change of insulator within one group's values was 0.63 eV off, against 1.03 eV for predicting no change, but among the metal oxides alone it was hardly better than predicting no change. Barriers for electrons failed the same check (1.6 eV off, no better than no change), and oxynitrides, the interface's own dipole and the other properties are unchecked.", "properties": {"barrier for holes": {"bar": "missed, with an error in a change of 0.63 eV, where 0.5 was allowed and predicting no change gives 1.03", "least_change_taken_as_resolved": "0.65 eV"}}, "failed": {"barrier for electrons": "an error in a change of 1.63 eV, against a bar of 0.50 and 1.60 for predicting no change"}}, "known_limit": "Against 12 measured cases on GaN and SiC, ten of this method's conduction edges were within about 0.8 eV, as often high as low. MgO's was about 3 eV too low, and that of an oxide of Al and Ti 1.5 eV too high. So a change in the barrier for electrons between insulators was no better than predicting none.", "caveats": ["By our own rule, a cell is partly crystallised if its cations' strongest Bragg peak is over half a perfect crystal's. Glassy ones have 0.15 to 0.4 of it, and some lie between.", "The hybrid's gaps of these glasses can miss those of real films by about 2 eV either way. Silica's is 9.9 eV against a measured 8.9 (Afanas'ev and Stesmans, 2000), and MgO's barriers on GaN are 2.3 eV for holes and 0.1 for electrons, against a measured 1.2 and 2.8 (Supardan and colleagues, 2019)."], "quench_ps": 13.8, "partly_crystallised": false, "strongest_bragg_peak_of_the_cations": 0.361, "barriers_ev": {"electrons": -0.643, "holes": 1.744}, "r2scan_gap_at_one_k_point_ev": 1.644, "largest_force_left_ev_angstrom": 0.37, "structure_from_learned_potential": {"lattice_angstrom": [[9.228, 5.328, 0.0], [-9.228, 5.328, 0.0], [0.0, 0.0, 43.762]], "sites_fractional": [["Si", 0.9999, 0.504, 0.6264], ["Si", 0.1706, 0.8413, 0.6247], ["Si", 0.9993, 0.0074, 0.6272], ["Si", 0.1699, 0.3393, 0.6264], ["Si", 0.3322, 0.6683, 0.6272], ["Si", 0.3328, 0.1725, 0.6262], ["Si", 0.4986, 0.5053, 0.6292], ["Si", 0.6655, 0.8378, 0.6261], ["Si", 0.5014, 0.0056, 0.6262], ["Si", 0.6686, 0.3376, 0.6269], ["Si", 0.8346, 0.6715, 0.6257], ["Si", 0.8305, 0.1683, 0.627], ["C", 0.1667, 0.6707, 0.6121], ["C", 0.3355, 0.0062, 0.6115], ["C", 0.166, 0.1707, 0.612], ["C", 0.334, 0.504, 0.6117], ["C", 0.4978, 0.8363, 0.6124], ["C", 0.5014, 0.3387, 0.6134], ["C", 0.6666, 0.6698, 0.613], ["C", 0.8333, 0.0043, 0.6118], ["C", 0.6673, 0.1705, 0.6118], ["C", 0.8339, 0.5037, 0.6118], ["C", 0.0016, 0.8403, 0.6122], ["C", 0.9994, 0.336, 0.6133], ["Si", 0.1667, 0.667, 0.5688], ["Si", 0.3339, 0.0011, 0.5685], ["Si", 0.1664, 0.1673, 0.5688], ["Si", 0.3337, 0.5006, 0.569], ["Si", 0.4993, 0.8335, 0.569], ["Si", 0.5002, 0.3347, 0.5695], ["Si", 0.6661, 0.6666, 0.5693], ["Si", 0.8335, 0.0009, 0.5688], ["Si", 0.6668, 0.1672, 0.5688], ["Si", 0.8332, 0.5004, 0.5687], ["Si", 0.0001, 0.8348, 0.5688], ["Si", 0.9998, 0.3337, 0.5692], ["C", 0.1667, 0.5, 0.5544], ["C", 0.3333, 0.8333, 0.5544], ["C", 0.1667, 1.0, 0.5544], ["C", 0.3333, 0.3333, 0.5544], ["C", 0.5, 0.6667, 0.5544], ["C", 0.5, 0.1667, 0.5544], ["C", 0.6667, 0.5, 0.5544], ["C", 0.8333, 0.8333, 0.5544], ["C", 0.6667, 1.0, 0.5544], ["C", 0.8333, 0.3333, 0.5544], ["C", 0.0, 0.6667, 0.5544], ["C", 0.0, 0.1667, 0.5544], ["Si", 0.1667, 0.5, 0.5111], ["Si", 0.3333, 0.8333, 0.5111], ["Si", 0.1667, 1.0, 0.5111], ["Si", 0.3333, 0.3333, 0.5111], ["Si", 0.5, 0.6667, 0.5111], ["Si", 0.5, 0.1667, 0.5111], ["Si", 0.6667, 0.5, 0.5111], ["Si", 0.8333, 0.8333, 0.5111], ["Si", 0.6667, 1.0, 0.5111], ["Si", 0.8333, 0.3333, 0.5111], ["Si", 0.0, 0.6667, 0.5111], ["Si", 0.0, 0.1667, 0.5111], ["C", 0.1667, 0.6667, 0.4967], ["C", 0.3333, 0.0, 0.4967], ["C", 0.1667, 0.1667, 0.4967], ["C", 0.3333, 0.5, 0.4967], ["C", 0.5, 0.8333, 0.4967], ["C", 0.5, 0.3333, 0.4967], ["C", 0.6667, 0.6667, 0.4967], ["C", 0.8333, 0.0, 0.4967], ["C", 0.6667, 0.1667, 0.4967], ["C", 0.8333, 0.5, 0.4967], ["C", 0.0, 0.8333, 0.4967], ["C", 0.0, 0.3333, 0.4967], ["Si", 0.1667, 0.6667, 0.4536], ["Si", 0.3333, 0.0, 0.4536], ["Si", 0.1667, 0.1667, 0.4536], ["Si", 0.3333, 0.5, 0.4536], ["Si", 0.5, 0.8333, 0.4536], ["Si", 0.5, 0.3333, 0.4536], ["Si", 0.6667, 0.6667, 0.4536], ["Si", 0.8333, 0.0, 0.4536], ["Si", 0.6667, 0.1667, 0.4536], ["Si", 0.8333, 0.5, 0.4536], ["Si", 0.0, 0.8333, 0.4536], ["Si", 0.0, 0.3333, 0.4536], ["C", 1.0, 0.5, 0.4393], ["C", 0.1667, 0.8333, 0.4393], ["C", 0.0, 0.0, 0.4393], ["C", 0.1667, 0.3333, 0.4393], ["C", 0.3333, 0.6667, 0.4393], ["C", 0.3333, 0.1667, 0.4393], ["C", 0.5, 0.5, 0.4393], ["C", 0.6667, 0.8333, 0.4393], ["C", 0.5, 1.0, 0.4393], ["C", 0.6667, 0.3333, 0.4393], ["C", 0.8333, 0.6667, 0.4393], ["C", 0.8333, 0.1667, 0.4393], ["Si", 1.0, 0.5, 0.3961], ["Si", 0.1667, 0.8333, 0.3961], ["Si", 0.0, 0.0, 0.3961], ["Si", 0.1667, 0.3333, 0.3961], ["Si", 0.3333, 0.6667, 0.3961], ["Si", 0.3333, 0.1667, 0.3961], ["Si", 0.5, 0.5, 0.3961], ["Si", 0.6667, 0.8333, 0.3961], ["Si", 0.5, 1.0, 0.3961], ["Si", 0.6667, 0.3333, 0.3961], ["Si", 0.8333, 0.6667, 0.3961], ["Si", 0.8333, 0.1667, 0.3961], ["C", 0.1667, 0.6667, 0.3817], ["C", 0.3333, 0.0, 0.3817], ["C", 0.1667, 0.1667, 0.3817], ["C", 0.3333, 0.5, 0.3817], ["C", 0.5, 0.8333, 0.3817], ["C", 0.5, 0.3333, 0.3817], ["C", 0.6667, 0.6667, 0.3817], ["C", 0.8333, 0.0, 0.3817], ["C", 0.6667, 0.1667, 0.3817], ["C", 0.8333, 0.5, 0.3817], ["C", 0.0, 0.8333, 0.3817], ["C", 0.0, 0.3333, 0.3817], ["H", 0.1667, 0.6667, 0.3572], ["H", 0.3333, 0.0, 0.3572], ["H", 0.1667, 0.1667, 0.3572], ["H", 0.3333, 0.5, 0.3572], ["H", 0.5, 0.8333, 0.3572], ["H", 0.5, 0.3333, 0.3572], ["H", 0.6667, 0.6667, 0.3572], ["H", 0.8333, 0.0, 0.3572], ["H", 0.6667, 0.1667, 0.3572], ["H", 0.8333, 0.5, 0.3572], ["H", 0.0, 0.8333, 0.3572], ["H", 0.0, 0.3333, 0.3572], ["Si", 0.0039, 0.5065, 0.9991], ["Si", 0.1669, 0.8382, 0.9996], ["Si", 0.0009, 0.0008, 1.0], ["Si", 0.1687, 0.3345, 0.9992], ["Si", 0.3349, 0.6691, 0.0002], ["Si", 0.3366, 0.1701, 0.0008], ["Si", 0.5004, 0.5023, 1.0], ["Si", 0.667, 0.8373, 0.0005], ["Si", 0.4998, 0.0002, 0.0015], ["Si", 0.6714, 0.3322, 0.999], ["Si", 0.833, 0.6691, 0.9997], ["Si", 0.8384, 0.1702, 0.9982], ["C", 0.1693, 0.6718, 0.0141], ["C", 0.3341, 0.0023, 0.015], ["C", 0.1683, 0.1686, 0.0142], ["C", 0.3327, 0.5012, 0.0143], ["C", 0.4996, 0.834, 0.0151], ["C", 0.5048, 0.3361, 0.0137], ["C", 0.6669, 0.6695, 0.0141], ["C", 0.8356, 0.0037, 0.014], ["C", 0.67, 0.1661, 0.0139], ["C", 0.8346, 0.5018, 0.0135], ["C", 0.0004, 0.8348, 0.0145], ["C", 0.0023, 0.3369, 0.0131], ["Si", 0.1671, 0.6676, 0.0573], ["Si", 0.3332, 0.0001, 0.0578], ["Si", 0.1669, 0.1671, 0.0574], ["Si", 0.3328, 0.5001, 0.0574], ["Si", 0.4997, 0.8332, 0.0579], ["Si", 0.5012, 0.3339, 0.0572], ["Si", 0.6667, 0.6672, 0.0573], ["Si", 0.8337, 0.001, 0.0572], ["Si", 0.6677, 0.1666, 0.0573], ["Si", 0.8335, 0.5002, 0.057], ["Si", 0.0001, 0.8335, 0.0574], ["Si", 0.0003, 0.3339, 0.0569], ["C", 0.1667, 0.5, 0.0718], ["C", 0.3333, 0.8333, 0.0718], ["C", 0.1667, 1.0, 0.0718], ["C", 0.3333, 0.3333, 0.0718], ["C", 0.5, 0.6667, 0.0718], ["C", 0.5, 0.1667, 0.0718], ["C", 0.6667, 0.5, 0.0718], ["C", 0.8333, 0.8333, 0.0718], ["C", 0.6667, 1.0, 0.0718], ["C", 0.8333, 0.3333, 0.0718], ["C", 0.0, 0.6667, 0.0718], ["C", 0.0, 0.1667, 0.0718], ["Si", 0.1667, 0.5, 0.1151], ["Si", 0.3333, 0.8333, 0.1151], ["Si", 0.1667, 1.0, 0.1151], ["Si", 0.3333, 0.3333, 0.1151], ["Si", 0.5, 0.6667, 0.1151], ["Si", 0.5, 0.1667, 0.1151], ["Si", 0.6667, 0.5, 0.1151], ["Si", 0.8333, 0.8333, 0.1151], ["Si", 0.6667, 1.0, 0.1151], ["Si", 0.8333, 0.3333, 0.1151], ["Si", 0.0, 0.6667, 0.1151], ["Si", 0.0, 0.1667, 0.1151], ["C", 0.1667, 0.6667, 0.1295], ["C", 0.3333, 0.0, 0.1295], ["C", 0.1667, 0.1667, 0.1295], ["C", 0.3333, 0.5, 0.1295], ["C", 0.5, 0.8333, 0.1295], ["C", 0.5, 0.3333, 0.1295], ["C", 0.6667, 0.6667, 0.1295], ["C", 0.8333, 0.0, 0.1295], ["C", 0.6667, 0.1667, 0.1295], ["C", 0.8333, 0.5, 0.1295], ["C", 0.0, 0.8333, 0.1295], ["C", 0.0, 0.3333, 0.1295], ["Si", 0.1667, 0.6667, 0.1726], ["Si", 0.3333, 0.0, 0.1726], ["Si", 0.1667, 0.1667, 0.1726], ["Si", 0.3333, 0.5, 0.1726], ["Si", 0.5, 0.8333, 0.1726], ["Si", 0.5, 0.3333, 0.1726], ["Si", 0.6667, 0.6667, 0.1726], ["Si", 0.8333, 0.0, 0.1726], ["Si", 0.6667, 0.1667, 0.1726], ["Si", 0.8333, 0.5, 0.1726], ["Si", 0.0, 0.8333, 0.1726], ["Si", 0.0, 0.3333, 0.1726], ["C", 1.0, 0.5, 0.1869], ["C", 0.1667, 0.8333, 0.1869], ["C", 0.0, 0.0, 0.1869], ["C", 0.1667, 0.3333, 0.1869], ["C", 0.3333, 0.6667, 0.1869], ["C", 0.3333, 0.1667, 0.1869], ["C", 0.5, 0.5, 0.1869], ["C", 0.6667, 0.8333, 0.1869], ["C", 0.5, 1.0, 0.1869], ["C", 0.6667, 0.3333, 0.1869], ["C", 0.8333, 0.6667, 0.1869], ["C", 0.8333, 0.1667, 0.1869], ["Si", 1.0, 0.5, 0.2301], ["Si", 0.1667, 0.8333, 0.2301], ["Si", 0.0, 0.0, 0.2301], ["Si", 0.1667, 0.3333, 0.2301], ["Si", 0.3333, 0.6667, 0.2301], ["Si", 0.3333, 0.1667, 0.2301], ["Si", 0.5, 0.5, 0.2301], ["Si", 0.6667, 0.8333, 0.2301], ["Si", 0.5, 1.0, 0.2301], ["Si", 0.6667, 0.3333, 0.2301], ["Si", 0.8333, 0.6667, 0.2301], ["Si", 0.8333, 0.1667, 0.2301], ["C", 0.1667, 0.6667, 0.2446], ["C", 0.3333, 0.0, 0.2446], ["C", 0.1667, 0.1667, 0.2446], ["C", 0.3333, 0.5, 0.2446], ["C", 0.5, 0.8333, 0.2446], ["C", 0.5, 0.3333, 0.2446], ["C", 0.6667, 0.6667, 0.2446], ["C", 0.8333, 0.0, 0.2446], ["C", 0.6667, 0.1667, 0.2446], ["C", 0.8333, 0.5, 0.2446], ["C", 0.0, 0.8333, 0.2446], ["C", 0.0, 0.3333, 0.2446], ["H", 0.1667, 0.6667, 0.269], ["H", 0.3333, 0.0, 0.269], ["H", 0.1667, 0.1667, 0.269], ["H", 0.3333, 0.5, 0.269], ["H", 0.5, 0.8333, 0.269], ["H", 0.5, 0.3333, 0.269], ["H", 0.6667, 0.6667, 0.269], ["H", 0.8333, 0.0, 0.269], ["H", 0.6667, 0.1667, 0.269], ["H", 0.8333, 0.5, 0.269], ["H", 0.0, 0.8333, 0.269], ["H", 0.0, 0.3333, 0.269], ["O", 0.8168, 0.2453, 0.8365], ["O", 0.2525, 0.1441, 0.8309], ["Zr", 0.3632, 0.0391, 0.6926], ["O", 0.0825, 0.5314, 0.849], ["Zr", 0.1439, 0.9291, 0.7517], ["N", 0.9557, 0.0755, 0.8278], ["O", 0.6875, 0.3153, 0.9622], ["O", 0.1693, 0.7698, 0.7742], ["O", 0.7323, 0.8948, 0.7699], ["O", 0.3754, 0.8803, 0.9129], ["O", 0.5083, 0.6946, 0.9141], ["Zr", 0.0557, 0.3419, 0.7444], ["O", 0.0593, 0.0332, 0.7786], ["N", 0.7857, 0.64, 0.8923], ["Zr", 0.3429, 0.4701, 0.9302], ["O", 0.0669, 0.73, 0.9016], ["O", 0.8576, 0.6801, 0.6632], ["Zr", 0.6543, 0.4047, 0.8872], ["N", 0.4811, 0.5117, 0.6679], ["Ti", 0.1709, 0.4964, 0.8143], ["O", 0.9972, 0.0004, 0.9628], ["O", 0.7653, 0.7912, 0.7174], ["Ti", 0.5173, 0.2769, 0.7561], ["O", 0.3181, 0.6533, 0.7985], ["O", 0.3116, 0.8826, 0.7253], ["O", 0.3199, 0.1641, 0.6636], ["Ti", 0.3522, 0.5291, 0.6892], ["O", 0.1799, 0.3447, 0.6641], ["N", 0.9831, 0.1615, 0.7164], ["Ti", 0.0964, 0.3839, 0.8789], ["O", 0.7834, 0.4735, 0.7854], ["Ti", 0.8129, 0.3095, 0.7999], ["Zr", 0.9535, 0.6399, 0.8617], ["O", 0.4778, 0.4232, 0.9027], ["Ti", 0.4255, 0.0414, 0.8831], ["O", 0.2837, 0.0553, 0.8996], ["O", 0.9243, 0.2097, 0.8911], ["O", 0.8225, 0.39, 0.9059], ["Zr", 0.9367, 0.7906, 0.9256], ["O", 0.2428, 0.3677, 0.7197], ["Zr", 0.1717, 0.666, 0.933], ["O", 0.3899, 0.947, 0.8414], ["Zr", 0.8089, 0.9692, 0.6952], ["O", 0.942, 0.7692, 0.8325], ["O", 0.4846, 0.498, 0.9635], ["Zr", 0.7393, 0.2483, 0.6976], ["O", 0.6169, 0.1867, 0.7837], ["O", 0.1869, 0.0509, 0.7132], ["O", 0.0158, 0.7222, 0.72], ["Ti", 0.7378, 0.232, 0.9305], ["O", 0.4446, 0.6766, 0.7318], ["O", 0.8538, 0.1821, 0.9597], ["O", 0.5602, 0.4623, 0.7448], ["Zr", 0.6214, 0.6743, 0.7475], ["Ti", 0.6743, 0.0267, 0.7653], ["Ti", 0.4644, 0.8331, 0.8223], ["O", 0.5386, 0.2, 0.7179], ["O", 0.8805, 0.391, 0.7284], ["Ti", 0.813, 0.069, 0.8521], ["O", 0.163, 0.3455, 0.785], ["O", 0.1556, 0.569, 0.7392], ["O", 0.3375, 0.6723, 0.962], ["Zr", 0.9712, 0.5948, 0.7588], ["O", 0.9302, 0.7678, 0.7689], ["O", 0.6852, 0.3373, 0.6641], ["Ti", 0.0121, 0.6834, 0.6805], ["O", 0.6704, 0.665, 0.7972], ["Zr", 0.4215, 0.1207, 0.8119], ["O", 0.7686, 0.464, 0.8451], ["Ti", 0.5437, 0.87, 0.934], ["O", 0.6869, 0.0482, 0.7229], ["O", 0.4756, 0.8968, 0.7764], ["O", 0.4672, 0.7187, 0.8505], ["O", 0.5575, 0.1865, 0.911], ["Ti", 0.125, 0.1791, 0.8074], ["O", 0.498, 0.0195, 0.6638], ["O", 0.6711, 0.8544, 0.6627], ["O", 0.6573, 0.8526, 0.9637], ["Ti", 0.1435, 0.1951, 0.6954], ["O", 0.1747, 0.845, 0.6634], ["Ti", 0.331, 0.0107, 0.9418], ["O", 0.3421, 0.1625, 0.9633], ["O", 0.0102, 0.4636, 0.7898], ["O", 0.8586, 0.1957, 0.7744], ["O", 0.0216, 0.5273, 0.9622], ["O", 0.5063, 0.3396, 0.8007], ["Zr", 0.6115, 0.684, 0.8768], ["O", 0.4922, 0.2224, 0.8582], ["O", 0.9996, 0.5179, 0.6644], ["O", 0.5418, 0.4959, 0.8497], ["Zr", 0.0125, 0.1463, 0.9281], ["O", 0.835, 0.6789, 0.9628], ["N", 0.343, 0.1148, 0.769], ["Zr", 0.3342, 0.2989, 0.8666], ["O", 0.9704, 0.9703, 0.9063], ["O", 0.9934, 0.0238, 0.665], ["Ti", 0.319, 0.7473, 0.7507], ["O", 0.6537, 0.9763, 0.8223], ["O", 0.2111, 0.3746, 0.8427], ["Ti", 0.6586, 0.5024, 0.8143], ["O", 0.7504, 0.8851, 0.8661], ["N", 0.1939, 0.5233, 0.9069], ["O", 0.3204, 0.6547, 0.6645], ["N", 0.1952, 0.2834, 0.9003], ["O", 0.489, 0.9938, 0.9635], ["N", 0.1722, 0.8534, 0.9595], ["Zr", 0.8734, 0.8673, 0.8016], ["O", 0.6708, 0.0267, 0.9146], ["O", 0.1709, 0.3264, 0.9612], ["O", 0.8185, 0.1632, 0.6652]]}, "structure_after_r2scan": {"lattice_angstrom": [[9.228, 5.328, 0.0], [-9.228, 5.328, 0.0], [0.0, 0.0, 43.762]], "sites_fractional": [["Si", 0.9982, 0.5012, 0.626], ["Si", 0.1678, 0.8363, 0.6248], ["Si", 0.9966, 0.0034, 0.627], ["Si", 0.1667, 0.334, 0.626], ["Si", 0.3302, 0.6642, 0.6268], ["Si", 0.3302, 0.1668, 0.6271], ["Si", 0.4965, 0.5004, 0.6284], ["Si", 0.6636, 0.8338, 0.6257], ["Si", 0.4986, 0.0023, 0.6266], ["Si", 0.6672, 0.3342, 0.627], ["Si", 0.833, 0.6683, 0.6255], ["Si", 0.8275, 0.1641, 0.6272], ["C", 0.1653, 0.6675, 0.6119], ["C", 0.3329, 0.002, 0.6119], ["C", 0.1646, 0.1668, 0.6122], ["C", 0.3315, 0.4998, 0.6114], ["C", 0.4963, 0.8336, 0.6126], ["C", 0.4991, 0.3338, 0.6136], ["C", 0.665, 0.6663, 0.6127], ["C", 0.8311, 0.0011, 0.6118], ["C", 0.665, 0.1672, 0.612], ["C", 0.8319, 0.5007, 0.6118], ["C", 1.0, 0.8371, 0.6123], ["C", 0.997, 0.3325, 0.6135], ["Si", 0.1666, 0.6666, 0.5687], ["Si", 0.3334, 0.0005, 0.5687], ["Si", 0.1664, 0.1665, 0.5689], ["Si", 0.3333, 0.4999, 0.5688], ["Si", 0.499, 0.8333, 0.5691], ["Si", 0.4997, 0.3335, 0.5696], ["Si", 0.666, 0.666, 0.5691], ["Si", 0.8332, 0.0005, 0.5688], ["Si", 0.6663, 0.1665, 0.5689], ["Si", 0.8328, 0.4999, 0.5687], ["Si", 0.0, 0.8345, 0.5688], ["Si", 0.9992, 0.333, 0.5692], ["C", 0.1667, 0.5, 0.5544], ["C", 0.3333, 0.8333, 0.5544], ["C", 0.1667, 1.0, 0.5544], ["C", 0.3333, 0.3333, 0.5544], ["C", 0.5, 0.6667, 0.5544], ["C", 0.5, 0.1667, 0.5544], ["C", 0.6667, 0.5, 0.5544], ["C", 0.8333, 0.8333, 0.5544], ["C", 0.6667, 1.0, 0.5544], ["C", 0.8333, 0.3333, 0.5544], ["C", 0.0, 0.6667, 0.5544], ["C", 0.0, 0.1667, 0.5544], ["Si", 0.1667, 0.5, 0.5111], ["Si", 0.3333, 0.8333, 0.5111], ["Si", 0.1667, 1.0, 0.5111], ["Si", 0.3333, 0.3333, 0.5111], ["Si", 0.5, 0.6667, 0.5111], ["Si", 0.5, 0.1667, 0.5111], ["Si", 0.6667, 0.5, 0.5111], ["Si", 0.8333, 0.8333, 0.5111], ["Si", 0.6667, 1.0, 0.5111], ["Si", 0.8333, 0.3333, 0.5111], ["Si", 0.0, 0.6667, 0.5111], ["Si", 0.0, 0.1667, 0.5111], ["C", 0.1667, 0.6667, 0.4967], ["C", 0.3333, 0.0, 0.4967], ["C", 0.1667, 0.1667, 0.4967], ["C", 0.3333, 0.5, 0.4967], ["C", 0.5, 0.8333, 0.4967], ["C", 0.5, 0.3333, 0.4967], ["C", 0.6667, 0.6667, 0.4967], ["C", 0.8333, 0.0, 0.4967], ["C", 0.6667, 0.1667, 0.4967], ["C", 0.8333, 0.5, 0.4967], ["C", 0.0, 0.8333, 0.4967], ["C", 0.0, 0.3333, 0.4967], ["Si", 0.1667, 0.6667, 0.4536], ["Si", 0.3333, 0.0, 0.4536], ["Si", 0.1667, 0.1667, 0.4536], ["Si", 0.3333, 0.5, 0.4536], ["Si", 0.5, 0.8333, 0.4536], ["Si", 0.5, 0.3333, 0.4536], ["Si", 0.6667, 0.6667, 0.4536], ["Si", 0.8333, 0.0, 0.4536], ["Si", 0.6667, 0.1667, 0.4536], ["Si", 0.8333, 0.5, 0.4536], ["Si", 0.0, 0.8333, 0.4536], ["Si", 0.0, 0.3333, 0.4536], ["C", 1.0, 0.5, 0.4393], ["C", 0.1667, 0.8333, 0.4393], ["C", 0.0, 0.0, 0.4393], ["C", 0.1667, 0.3333, 0.4393], ["C", 0.3333, 0.6667, 0.4393], ["C", 0.3333, 0.1667, 0.4393], ["C", 0.5, 0.5, 0.4393], ["C", 0.6667, 0.8333, 0.4393], ["C", 0.5, 1.0, 0.4393], ["C", 0.6667, 0.3333, 0.4393], ["C", 0.8333, 0.6667, 0.4393], ["C", 0.8333, 0.1667, 0.4393], ["Si", 1.0, 0.5, 0.3961], ["Si", 0.1667, 0.8333, 0.3961], ["Si", 0.0, 0.0, 0.3961], ["Si", 0.1667, 0.3333, 0.3961], ["Si", 0.3333, 0.6667, 0.3961], ["Si", 0.3333, 0.1667, 0.3961], ["Si", 0.5, 0.5, 0.3961], ["Si", 0.6667, 0.8333, 0.3961], ["Si", 0.5, 1.0, 0.3961], ["Si", 0.6667, 0.3333, 0.3961], ["Si", 0.8333, 0.6667, 0.3961], ["Si", 0.8333, 0.1667, 0.3961], ["C", 0.1667, 0.6667, 0.3817], ["C", 0.3333, 0.0, 0.3817], ["C", 0.1667, 0.1667, 0.3817], ["C", 0.3333, 0.5, 0.3817], ["C", 0.5, 0.8333, 0.3817], ["C", 0.5, 0.3333, 0.3817], ["C", 0.6667, 0.6667, 0.3817], ["C", 0.8333, 0.0, 0.3817], ["C", 0.6667, 0.1667, 0.3817], ["C", 0.8333, 0.5, 0.3817], ["C", 0.0, 0.8333, 0.3817], ["C", 0.0, 0.3333, 0.3817], ["H", 0.1667, 0.6667, 0.3572], ["H", 0.3333, 0.0, 0.3572], ["H", 0.1667, 0.1667, 0.3572], ["H", 0.3333, 0.5, 0.3572], ["H", 0.5, 0.8333, 0.3572], ["H", 0.5, 0.3333, 0.3572], ["H", 0.6667, 0.6667, 0.3572], ["H", 0.8333, 0.0, 0.3572], ["H", 0.6667, 0.1667, 0.3572], ["H", 0.8333, 0.5, 0.3572], ["H", 0.0, 0.8333, 0.3572], ["H", 0.0, 0.3333, 0.3572], ["Si", 0.0038, 0.5027, 0.9992], ["Si", 0.1692, 0.8347, 0.9988], ["Si", 0.0019, 0.9979, 0.0], ["Si", 0.1679, 0.3302, 0.9995], ["Si", 0.3358, 0.6658, 0.9999], ["Si", 0.3362, 0.1655, 0.0], ["Si", 0.4997, 0.498, 0.9997], ["Si", 0.6671, 0.8326, 0.0005], ["Si", 0.5016, 0.9977, 0.0005], ["Si", 0.6699, 0.3294, 0.9991], ["Si", 0.8332, 0.6656, 0.9993], ["Si", 0.8374, 0.1663, 0.9988], ["C", 0.1698, 0.6682, 0.0139], ["C", 0.3356, 0.9995, 0.0144], ["C", 0.169, 0.1651, 0.0141], ["C", 0.3329, 0.4983, 0.0141], ["C", 0.5005, 0.8317, 0.0146], ["C", 0.5037, 0.3323, 0.0134], ["C", 0.6669, 0.6654, 0.0138], ["C", 0.8356, 0.9999, 0.0138], ["C", 0.6697, 0.1638, 0.0139], ["C", 0.8345, 0.4989, 0.0132], ["C", 0.0012, 0.8314, 0.0137], ["C", 0.0019, 0.3337, 0.0132], ["Si", 0.1673, 0.6672, 0.0572], ["Si", 0.3335, 0.9997, 0.0575], ["Si", 0.1673, 0.1665, 0.0573], ["Si", 0.3328, 0.4997, 0.0573], ["Si", 0.4996, 0.8329, 0.0576], ["Si", 0.5008, 0.3331, 0.0571], ["Si", 0.6666, 0.6664, 0.0572], ["Si", 0.8337, 0.0003, 0.0572], ["Si", 0.6674, 0.166, 0.0573], ["Si", 0.8334, 0.4997, 0.0569], ["Si", 0.0005, 0.8329, 0.0571], ["Si", 0.0002, 0.3333, 0.057], ["C", 0.1667, 0.5, 0.0718], ["C", 0.3333, 0.8333, 0.0718], ["C", 0.1667, 1.0, 0.0718], ["C", 0.3333, 0.3333, 0.0718], ["C", 0.5, 0.6667, 0.0718], ["C", 0.5, 0.1667, 0.0718], ["C", 0.6667, 0.5, 0.0718], ["C", 0.8333, 0.8333, 0.0718], ["C", 0.6667, 1.0, 0.0718], ["C", 0.8333, 0.3333, 0.0718], ["C", 0.0, 0.6667, 0.0718], ["C", 0.0, 0.1667, 0.0718], ["Si", 0.1667, 0.5, 0.1151], ["Si", 0.3333, 0.8333, 0.1151], ["Si", 0.1667, 1.0, 0.1151], ["Si", 0.3333, 0.3333, 0.1151], ["Si", 0.5, 0.6667, 0.1151], ["Si", 0.5, 0.1667, 0.1151], ["Si", 0.6667, 0.5, 0.1151], ["Si", 0.8333, 0.8333, 0.1151], ["Si", 0.6667, 1.0, 0.1151], ["Si", 0.8333, 0.3333, 0.1151], ["Si", 0.0, 0.6667, 0.1151], ["Si", 0.0, 0.1667, 0.1151], ["C", 0.1667, 0.6667, 0.1295], ["C", 0.3333, 0.0, 0.1295], ["C", 0.1667, 0.1667, 0.1295], ["C", 0.3333, 0.5, 0.1295], ["C", 0.5, 0.8333, 0.1295], ["C", 0.5, 0.3333, 0.1295], ["C", 0.6667, 0.6667, 0.1295], ["C", 0.8333, 0.0, 0.1295], ["C", 0.6667, 0.1667, 0.1295], ["C", 0.8333, 0.5, 0.1295], ["C", 0.0, 0.8333, 0.1295], ["C", 0.0, 0.3333, 0.1295], ["Si", 0.1667, 0.6667, 0.1726], ["Si", 0.3333, 0.0, 0.1726], ["Si", 0.1667, 0.1667, 0.1726], ["Si", 0.3333, 0.5, 0.1726], ["Si", 0.5, 0.8333, 0.1726], ["Si", 0.5, 0.3333, 0.1726], ["Si", 0.6667, 0.6667, 0.1726], ["Si", 0.8333, 0.0, 0.1726], ["Si", 0.6667, 0.1667, 0.1726], ["Si", 0.8333, 0.5, 0.1726], ["Si", 0.0, 0.8333, 0.1726], ["Si", 0.0, 0.3333, 0.1726], ["C", 1.0, 0.5, 0.1869], ["C", 0.1667, 0.8333, 0.1869], ["C", 0.0, 0.0, 0.1869], ["C", 0.1667, 0.3333, 0.1869], ["C", 0.3333, 0.6667, 0.1869], ["C", 0.3333, 0.1667, 0.1869], ["C", 0.5, 0.5, 0.1869], ["C", 0.6667, 0.8333, 0.1869], ["C", 0.5, 1.0, 0.1869], ["C", 0.6667, 0.3333, 0.1869], ["C", 0.8333, 0.6667, 0.1869], ["C", 0.8333, 0.1667, 0.1869], ["Si", 1.0, 0.5, 0.2301], ["Si", 0.1667, 0.8333, 0.2301], ["Si", 0.0, 0.0, 0.2301], ["Si", 0.1667, 0.3333, 0.2301], ["Si", 0.3333, 0.6667, 0.2301], ["Si", 0.3333, 0.1667, 0.2301], ["Si", 0.5, 0.5, 0.2301], ["Si", 0.6667, 0.8333, 0.2301], ["Si", 0.5, 1.0, 0.2301], ["Si", 0.6667, 0.3333, 0.2301], ["Si", 0.8333, 0.6667, 0.2301], ["Si", 0.8333, 0.1667, 0.2301], ["C", 0.1667, 0.6667, 0.2446], ["C", 0.3333, 0.0, 0.2446], ["C", 0.1667, 0.1667, 0.2446], ["C", 0.3333, 0.5, 0.2446], ["C", 0.5, 0.8333, 0.2446], ["C", 0.5, 0.3333, 0.2446], ["C", 0.6667, 0.6667, 0.2446], ["C", 0.8333, 0.0, 0.2446], ["C", 0.6667, 0.1667, 0.2446], ["C", 0.8333, 0.5, 0.2446], ["C", 0.0, 0.8333, 0.2446], ["C", 0.0, 0.3333, 0.2446], ["H", 0.1667, 0.6667, 0.269], ["H", 0.3333, 0.0, 0.269], ["H", 0.1667, 0.1667, 0.269], ["H", 0.3333, 0.5, 0.269], ["H", 0.5, 0.8333, 0.269], ["H", 0.5, 0.3333, 0.269], ["H", 0.6667, 0.6667, 0.269], ["H", 0.8333, 0.0, 0.269], ["H", 0.6667, 0.1667, 0.269], ["H", 0.8333, 0.5, 0.269], ["H", 0.0, 0.8333, 0.269], ["H", 0.0, 0.3333, 0.269], ["O", 0.7992, 0.2026, 0.8339], ["O", 0.237, 0.1096, 0.8306], ["Zr", 0.3497, 0.0179, 0.6942], ["O", 0.0623, 0.4913, 0.8492], ["Zr", 0.1121, 0.9047, 0.7527], ["N", 0.9391, 0.0576, 0.8321], ["O", 0.6794, 0.3091, 0.9619], ["O", 0.1454, 0.7543, 0.7752], ["O", 0.7028, 0.8743, 0.7787], ["O", 0.373, 0.8573, 0.9118], ["O", 0.5117, 0.6755, 0.9118], ["Zr", 0.0461, 0.3253, 0.7448], ["O", 0.0316, 0.9982, 0.7828], ["N", 0.7647, 0.6049, 0.8899], ["Zr", 0.3323, 0.4396, 0.9307], ["O", 0.0489, 0.7009, 0.9012], ["O", 0.8555, 0.677, 0.6632], ["Zr", 0.6319, 0.3657, 0.8859], ["N", 0.4749, 0.4998, 0.6674], ["Ti", 0.1568, 0.4645, 0.815], ["O", 0.0006, 0.9981, 0.9628], ["O", 0.7511, 0.7866, 0.7205], ["Ti", 0.4956, 0.2582, 0.7564], ["O", 0.2879, 0.63, 0.7992], ["O", 0.3074, 0.8619, 0.7267], ["O", 0.3139, 0.151, 0.6645], ["Ti", 0.3392, 0.5081, 0.6867], ["O", 0.1746, 0.3343, 0.6638], ["N", 0.9755, 0.1449, 0.717], ["Ti", 0.0929, 0.3588, 0.8795], ["O", 0.7635, 0.4427, 0.7848], ["Ti", 0.7987, 0.2821, 0.7988], ["Zr", 0.9394, 0.6023, 0.8615], ["O", 0.456, 0.3746, 0.9038], ["Ti", 0.4161, 0.0007, 0.8793], ["O", 0.2773, 0.0326, 0.8967], ["O", 0.9102, 0.1905, 0.8891], ["O", 0.8035, 0.3602, 0.9059], ["Zr", 0.9054, 0.7539, 0.9218], ["O", 0.2336, 0.3549, 0.7194], ["Zr", 0.1714, 0.6541, 0.9327], ["O", 0.3188, 0.8898, 0.8421], ["Zr", 0.7985, 0.9558, 0.6952], ["O", 0.9404, 0.7399, 0.8331], ["O", 0.4821, 0.4893, 0.963], ["Zr", 0.7251, 0.2341, 0.6973], ["O", 0.6042, 0.1598, 0.7819], ["O", 0.1711, 0.0299, 0.7136], ["O", 0.0029, 0.7053, 0.7211], ["Ti", 0.7157, 0.2091, 0.9322], ["O", 0.4467, 0.6815, 0.742], ["O", 0.8455, 0.1697, 0.9599], ["O", 0.5392, 0.4451, 0.7469], ["Zr", 0.6206, 0.6633, 0.7526], ["Ti", 0.6536, 0.0066, 0.7647], ["Ti", 0.4322, 0.8083, 0.8281], ["O", 0.5266, 0.1846, 0.7181], ["O", 0.8711, 0.3727, 0.728], ["Ti", 0.7924, 0.0478, 0.8576], ["O", 0.1432, 0.3133, 0.7859], ["O", 0.1472, 0.5556, 0.7404], ["O", 0.3406, 0.669, 0.9614], ["Zr", 0.9523, 0.5755, 0.7601], ["O", 0.8923, 0.734, 0.7693], ["O", 0.6851, 0.3339, 0.6643], ["Ti", 0.006, 0.6754, 0.6811], ["O", 0.6512, 0.6305, 0.8012], ["Zr", 0.4, 0.0714, 0.8092], ["O", 0.7538, 0.4274, 0.844], ["Ti", 0.5415, 0.8451, 0.933], ["O", 0.6715, 0.025, 0.7228], ["O", 0.4569, 0.895, 0.7867], ["O", 0.428, 0.6652, 0.8495], ["O", 0.5427, 0.1537, 0.9104], ["Ti", 0.107, 0.1495, 0.81], ["O", 0.4928, 0.0147, 0.6644], ["O", 0.6662, 0.8415, 0.6624], ["O", 0.6564, 0.8384, 0.9633], ["Ti", 0.135, 0.1786, 0.6957], ["O", 0.1695, 0.8349, 0.6637], ["Ti", 0.3351, 0.0059, 0.9401], ["O", 0.3413, 0.154, 0.9622], ["O", 0.9953, 0.4367, 0.7896], ["O", 0.8395, 0.1676, 0.7729], ["O", 0.0218, 0.5209, 0.9619], ["O", 0.4887, 0.2981, 0.8006], ["Zr", 0.5903, 0.6493, 0.8719], ["O", 0.4816, 0.1781, 0.8561], ["O", 0.9988, 0.5161, 0.6641], ["O", 0.521, 0.4482, 0.8508], ["Zr", 0.9818, 0.115, 0.929], ["O", 0.8333, 0.6687, 0.9621], ["N", 0.3217, 0.0894, 0.7678], ["Zr", 0.3067, 0.2406, 0.8697], ["O", 0.9135, 0.9314, 0.9061], ["O", 0.9884, 0.0169, 0.6649], ["Ti", 0.3017, 0.7255, 0.7543], ["O", 0.5781, 0.9661, 0.8494], ["O", 0.2007, 0.3414, 0.8439], ["Ti", 0.6378, 0.4623, 0.8147], ["O", 0.7279, 0.8319, 0.8504], ["N", 0.1917, 0.5023, 0.9072], ["O", 0.3171, 0.6451, 0.6641], ["N", 0.1722, 0.2464, 0.9022], ["O", 0.4989, 0.9937, 0.9621], ["N", 0.1853, 0.8472, 0.9588], ["Zr", 0.8497, 0.8406, 0.8094], ["O", 0.6764, 0.0025, 0.914], ["O", 0.1666, 0.3186, 0.9618], ["O", 0.8109, 0.1532, 0.6653]]}, "definitions": "The barrier for holes is the channel's valence edge less the insulator's, and that for electrons is the insulator's conduction edge less the channel's. By our own rule, the glass's valence edge passes over one filled level for every 20 anions, which in oxides usually puts it 0.2 to 0.7 eV under the highest, and with nitrogen can put it further. Its conduction edge passes over up to as many empty levels that are spread over fewer than ten atoms.", "run_times": ["r²SCAN and HSE06 on the channel's crystal (8 atoms): 8 s on 16 vCPUs (Intel Xeon).", "melt, quench and vibrations of the glass with PET-MAD, 6 runs (99 atoms): 1,446 to 2,014 s each on 4 vCPUs (AMD EPYC).", "r²SCAN relaxation of the glass in the DFT code, 6 runs (99 atoms): 172 to 672 s each on 16 vCPUs (AMD EPYC).", "levels of the glass in the DFT code, once with HSE06 and twice with dielectric-dependent PBE0, 6 runs (99 atoms): 223 to 360 s each on 16 vCPUs (AMD EPYC, Intel Xeon).", "melt and quench of the insulator on the channel with PET-MAD, 10 runs (278 atoms): 1,147 to 1,935 s each on 16 vCPUs (AMD EPYC, Intel Xeon).", "r²SCAN relaxation of the stack in the DFT code, 10 runs (374 atoms): 203 to 492 s each on 16 vCPUs (AMD EPYC)."]}